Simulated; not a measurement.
{"formula": "YScO3", "space_group": "Ia-3", "property": "random alloy", "of": {"alloy": "(Y1-xScx)2O3", "x": 0.5}, "method": {"name": "r²SCAN on a special quasirandom cell of 120 atoms, at 0 K and without the entropy of mixing; the gap is HSE06's without spin–orbit coupling, self-consistent on one k-point, plus what a dense mesh adds in the end members, and with degenerate band edges averaged", "program": "The DFT code, and icet 4.0 for the arrangement", "known_error": "In our tests on crystals other than halides to which it gave 4 to 6 eV, HSE06 missed 14 measured band gaps by 0.4 eV on average, nearly always too narrow, and 28 edges of absorption by as much, either way; in 15 alloys, mostly of tetrahedral semiconductors, its bowing was 0.2 eV off on average."}, "notes": ["The distances are means over each shared site's 6 nearest atoms.", "Y is spread evenly over 2 kinds of site, though real atoms may prefer one.", "The formation energy is relative to hcp Sc (ferromagnetic in r²SCAN, unlike the real metal; the moments lower it by about 40 meV per atom), hcp Y (ferromagnetic in r²SCAN, unlike the real metal; the moments lower it by about 40 meV per atom) and O₂ molecules.", "Coordinates of k are in the reciprocal axes of the conventional cell."], "caution": "Some of these results are doubtful; see the notes after them.", "values": {"band_gap_eV": 5.82, "band_gap_with_spin_orbit_eV": 5.82, "gap_type": null, "valence_top_at": "near k = (0.53, 0, 0)", "conduction_bottom_at": "Γ", "least_direct_gap_eV": 5.87, "end_members_gaps_in_this_structure_eV": {"Y2O3": 5.65, "Sc2O3": 5.69}, "mixing_energy_meV_per_atom": 31.6, "interaction_parameter_eV_per_shared_site": 0.316, "formation_energy_eV_per_atom": -3.833, "density_g_per_cm3": 4.52, "volume_Å3_per_atom": 13.37, "volume_above_vegards_law_percent": 0.1, "mean_nearest_neighbour_distances_Å": {"Y–O": 2.26, "Sc–O": 2.15}}, "measured": ["Measured on YScO3 (amorphous): band gap 6.0 eV (film).", "Measured on YScO3 (phase not stated): band gap 5.8 eV (film, co-sputtered on Ge)."], "structure": {"cell": {"a": 10.227}, "sites": [[{"Y": 0.5, "Sc": 0.5}, "8a", 0, 0, 0], [{"Y": 0.5, "Sc": 0.5}, "24d", 0.2835, 0, 0.25], ["O", "48e", 0.0972, 0.1415, 0.6301]], "relaxed_in": "r²SCAN", "starting_structure": "one between the relaxed Y2O3 and Sc2O3, both begun in the structure of Y2O3, which is a measured one from the Crystallography Open Database"}, "ground_state": {"method": "r²SCAN", "program": "dft", "energy_above_hull_meV_per_atom": 35}, "notes_on_the_results": {"notes": ["The gap lies 0.1 eV above the line between the end members', and may be too wide by about as much, since so small a cell lacks the larger clusters that would narrow it. The bowing is in the same doubt.", "The direct and indirect gaps are too close to tell which is the smaller.", "Among measured and predicted phases the hull is of Y3ScO6 (R-3) and Sc2O3 (Ia-3), and lies 3 meV per atom below the end members in this structure, from which the mixing energy is taken.", "The structure is the supercell's average, in Y2O3's symmetry, and the atoms lie up to 0.20 Å from its sites. A learned potential took the relaxation's first steps, and DFT finished it.", "Another structure of this formula, one from the Materials Project in space group Pnma, lies 19 meV per atom below the crystal. That structure has a formation energy of −3.852 eV per atom and 12.3 Å³ per atom, and is listed with 20 atoms in its primitive cell. On its own mesh of k-points, that structure's gap is 5.1 eV in r²SCAN. The Materials Project or the COD lists a sample in that space group."]}, "run_times": {"this_property": ["The learned potential PET-MAD, first guess at the structure, which DFT may not use, 2 runs (40 atoms): 11 to 13 s each on 4 vCPUs.", "r²SCAN single point, 5 runs (40 atoms): from 15 s (4×4×4 k-mesh) to 53 s (3×3×3 k-mesh, spin-polarised) on 4 vCPUs, summing to 2.6 min.", "r²SCAN single point (40 atoms, 5×5×5 k-mesh): 6 s on 16 vCPUs (AMD EPYC).", "r²SCAN relaxation, 3 runs: from 12 s (40 atoms, 3×3×3 k-mesh, 4 steps) to 5.7 min (120 atoms, 2×2×2 k-mesh, 5 steps) on 16 vCPUs (AMD EPYC), summing to 6.2 min.", "r²SCAN single point with band energies, 2 runs (40 atoms, 3×3×3 k-mesh): 2 s (bands at 12 k-points) and 3 s (bands at 26 k-points) on one H100 GPU.", "r²SCAN single point with band energies, 2 runs: 11 s (40 atoms, 3×3×3 k-mesh, bands at 25 k-points) and 4.2 min (120 atoms, 1 k-point, bands at 14 k-points) on 16 vCPUs (AMD EPYC).", "r²SCAN single point with band energies, 3 runs (40 atoms): from 16 s (3 k-points, bands at 3 k-points) to 20 s (3×3×3 k-mesh, bands at 2 k-points) on 4 vCPUs (Intel Xeon), summing to 53 s.", "The learned potential PET-MAD, relaxations of the shaken end members, with the choice of their supercell (120 atoms): 32 s on 4 vCPUs (Intel Xeon).", "HSE06 single point with band energies, 4 runs (40 atoms, bands at 3 k-points): from 2.3 min (3×3×3 k-mesh) to 2.9 min (2×2×2 k-mesh) on 16 vCPUs, summing to 11 min.", "icet and the learned potential PET-MAD, search for a special quasirandom structure, and its relaxation to start DFT from (120 atoms): 44 s on 4 vCPUs (Intel Xeon).", "r²SCAN+SOC single point with band energies, 2 runs (40 atoms, 3 k-points, bands at 3 k-points): 90 s to 1.8 min each on 16 vCPUs (Intel Xeon).", "HSE06 single point with unfolded bands (120 atoms, 1 k-point, bands at 3 k-points): 35 min on 16 vCPUs (AMD EPYC).", "Together these used 16 vCPU-hours and 5 s of an H100.", "Its runs, timed or not, include those on its pure end members."]}}